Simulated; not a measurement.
{"material": "amorphous Ta₆₈Nb₁₈Al₁₄ oxide", "nominal_atomic_percent": {"Al": 4.17, "Nb": 5.36, "O": 70.24, "Ta": 20.24}, "how_its_cells_were_made": "The learned potential PET-MAD-S 1.6 cooled 6 melts of about 101 atoms (starting temperature 4000 to 4400 K) at 89 to 97 K/ps, with its pressure corrected to DFT's, to 45% of their starting temperature, and then to 300 K in a few ps. VASP, in r²SCAN+rVV10 without spin, then relaxed each glass's atoms and volume at 0 K. Springs kept the hot anions from pairing. So fast a quench leaves more disorder than a real glass has, and the composition may really crystallise or unmix.", "cell": "Number 1 of 6. One cell's values scatter about the glass's.", "atoms_in_the_cell": {"Al": 4, "Nb": 5, "O": 71, "Ta": 21}, "structure": {"method": "A learned potential's quench, last relaxed in r²SCAN+rVV10 by our DFT code.", "cubic_cell_side_angstrom": 11.135, "positions_angstrom": {"Al": [[10.48, 4.53, 9.74], [3.23, 9.49, 7.96], [5.1, 5.7, 10.86], [7.13, 5.0, 5.71]], "Nb": [[4.74, 3.41, 4.19], [4.97, 10.1, 4.73], [0.29, 10.61, 9.73], [7.71, 3.47, 2.94], [0.17, 10.0, 6.5]], "O": [[2.03, 1.6, 6.25], [3.51, 9.89, 3.68], [3.53, 9.27, 9.73], [9.64, 5.74, 10.61], [3.36, 7.94, 7.07], [5.75, 2.73, 2.53], [10.2, 0.11, 10.95], [1.44, 6.65, 1.18], [11.08, 10.41, 2.09], [6.96, 9.85, 6.06], [4.68, 4.35, 0.74], [1.52, 10.01, 7.87], [9.16, 11.06, 3.58], [3.55, 0.75, 8.53], [4.81, 0.96, 4.96], [10.84, 0.69, 6.42], [8.76, 5.82, 6.06], [4.17, 0.61, 1.41], [1.0, 3.87, 9.78], [8.54, 7.97, 7.88], [3.91, 6.93, 11.08], [9.32, 9.83, 6.11], [9.22, 4.13, 3.78], [0.82, 8.93, 10.38], [6.71, 6.36, 10.86], [3.98, 10.4, 6.55], [10.15, 10.09, 8.42], [6.68, 3.44, 4.77], [1.09, 10.01, 4.9], [8.46, 0.8, 7.68], [5.06, 8.14, 5.04], [5.34, 9.05, 0.98], [7.96, 10.87, 1.13], [5.61, 5.72, 6.42], [8.44, 2.0, 2.22], [1.88, 6.49, 9.35], [8.16, 8.14, 0.97], [0.31, 2.58, 4.22], [5.13, 4.95, 9.25], [9.58, 3.01, 6.58], [10.88, 2.02, 1.54], [1.77, 0.77, 2.93], [3.06, 3.41, 8.55], [0.99, 4.06, 6.75], [9.42, 3.25, 9.35], [4.56, 5.16, 4.14], [7.03, 2.15, 9.46], [10.99, 6.09, 4.53], [6.23, 10.83, 8.14], [4.34, 2.12, 10.45], [9.65, 6.31, 2.15], [10.8, 5.59, 8.32], [3.28, 2.89, 2.96], [7.28, 5.77, 4.07], [3.98, 3.25, 5.92], [11.09, 7.95, 6.58], [8.77, 8.07, 4.07], [0.77, 1.34, 9.0], [2.21, 0.22, 10.69], [7.73, 9.56, 9.65], [6.49, 10.09, 3.59], [1.19, 4.51, 2.66], [3.32, 5.4, 7.16], [7.66, 4.65, 1.49], [2.57, 9.21, 1.29], [0.82, 8.21, 3.08], [7.06, 4.02, 7.33], [2.57, 6.64, 4.47], [2.28, 2.64, 0.66], [5.26, 2.27, 7.6], [5.67, 10.93, 10.65]], "Ta": [[2.28, 1.99, 9.88], [4.93, 4.23, 7.63], [4.0, 6.81, 5.75], [1.78, 4.89, 8.26], [0.21, 2.46, 6.03], [5.56, 1.05, 9.23], [8.33, 6.25, 0.64], [7.07, 9.52, 0.26], [3.93, 10.21, 0.34], [4.27, 2.6, 1.24], [9.81, 6.85, 7.25], [1.25, 2.57, 2.49], [9.67, 0.48, 1.71], [8.19, 9.77, 4.5], [2.19, 7.57, 10.92], [3.79, 1.28, 6.6], [1.19, 6.36, 3.22], [8.03, 10.06, 7.77], [8.33, 2.66, 8.01], [9.14, 6.14, 3.91], [1.59, 9.96, 2.97]]}}, "density": {"method": "The volume that VASP's r²SCAN+rVV10 gave after the learned potential's quench.", "known_error": "It was 4% from the measured density (root mean square) in 45 oxide glasses and dense films.", "g_per_cm3": 6.63}, "thermal_conductivity": {"method": "Calculated by the harmonic theory of Allen and Feldman, in r²SCAN+rVV10 without spin, by our plane-wave PAW DFT code. That relaxed the cell's atoms again at its volume, to 0.003 eV/Å, and found its force constants by perturbation theory, at 500 eV and Γ. They were interpolated to 4×4×4 wavevectors, with the long-ranged forces of the Born charges. A mode's diffusivity sums its couplings to the others by the heat flux, and we gave that sum's delta function a Gaussian's standard deviation of 1.1 meV, which is four spacings of the lower half of the modes. The modes have Bose–Einstein statistics, and the structure is frozen at every temperature. Anharmonicity, the long free paths of sound waves, any electrons' heat and a film's interfaces are left out.", "known_error": "It usually reads low, and it failed its check on films. For about 55 bulk oxide glasses at room temperature, it gave a median 0.8 of the measured value, and 0.65 to 1.1 for eight in ten. About a quarter of those were measured as diffusivities, which we multiplied by our own heat capacities. For 19 oxide and nitride films the median was 0.8 too, but that range was 0.5 to 1.6, and it predicted the changes between one laboratory's films no better than assuming none. In–Zn and In–Ga–Zn oxides read 0.45 to 0.75, and no oxide of Hf or Zr could be checked. Other temperatures are nearly unchecked, and the cold values can be much lower still, as Si₃N₄'s was at 100 K.", "at_300_k_w_per_m_k": 0.731, "along_x_y_and_z_at_300_k_w_per_m_k": [0.691, 0.825, 0.678], "by_temperature_w_per_m_k": {"100 K": 0.373, "150 K": 0.51, "200 K": 0.608, "250 K": 0.679, "300 K": 0.731, "400 K": 0.8, "500 K": 0.841, "600 K": 0.866}}, "dielectric_response": {"method": "Perturbation theory in r²SCAN+rVV10 by our DFT code, on a shifted 2×2×2 mesh, with the ions' part from the harmonic modes at Γ. One soft mode can dominate that part in a cell.", "known_error": "These weren't themselves checked against measurements. In 356 oxide cells both constants were a median 2% above those of a method in VASP, whose static constant erred by about 25% against measured oxides. That one was 1.6 to 1.8 times too high for five of nine films with much La or Zr, and only 0.4 to 0.6 of the four highest measured constants, those of Nb₂O₅, SrTa₂O₆, LaLuO₃ and a bismuth borate.", "electronic_dielectric_constant": 4.22, "static_dielectric_constant": 19.8, "mean_born_charges_e": {"Al": 3.42, "Nb": 5.87, "O": -2.44, "Ta": 6.21}}, "run_times": ["r²SCAN+rVV10 relaxation, perturbation theory with a field and Allen–Feldman sums in our DFT code (101 atoms): 562 s on 16 vCPUs (AMD EPYC)."]}